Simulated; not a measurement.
{"formula": "Mg2NbN3", "space_group": "Cmc2_1", "property": "orbital make-up of the electronic states", "method": {"name": "r²SCAN, with Löwdin's projections of the states", "program": "our DFT code", "known_error": "In our tests on 61 crystals, our DFT code and VASP agreed within 0.05 eV on a centre and 1 point on a share nine times in ten, but another choice of orbitals often changes a share by 10 to 60% of itself, and typically moves a centre by 0.1 eV, or by 0.3 for an early metal's d and 0.7 for a metal's p."}, "notes": ["Our DFT code projects the states on free atoms' orbitals, made orthogonal by Löwdin's method, and our own script averages over energy, so counts and shares are approximate.", "A shell's centre is the mean energy of the middle 80% of its filled states, over all its element's atoms, and its marks are the means around their 10% and 90% points. Its count includes its share of the bonds, so a formally empty shell has one too.", "What a shell has below the lowest energy that is counted, as in the 2s bands of N, O and F, is left out, so its count can be short.", "Energies are from the valence-band top, and states are counted down to −12 eV. A shell may have gaps between its marks, so its centre is a mean and needn't be a level. Weight in a distant band can pull a mark far out, and the centre too.", "The shares of the highest filled and the lowest empty state are means over any states that are degenerate with them. Those within 0.3 eV can differ, since a flatter band nearby can outweigh that state.", "The rest of the states lies in shells that aren't named, such as most elements' outer s, or in no orbital, as between the atoms. Most metals' empty p shells aren't projected on, so their neighbours' counts and shares take in part of that weight.", "The remaining notes are on the crystal's structure and ground state.", "The gap in r²SCAN is typically 20 to 30% too narrow, by our tests."], "values": {"filled_shells": {"Nb 4d": {"electrons_per_atom": 3.0, "centre_eV": -2.78, "lower_mark_eV": -3.9, "upper_mark_eV": -1.2}, "N 2p": {"electrons_per_atom": 4.5, "centre_eV": -1.71, "lower_mark_eV": -3.6, "upper_mark_eV": -0.3}}, "shares_within_0.3_eV_of_the_valence_band_top_percent": {"N 2p": 93, "Nb 4d": 3, "the rest": 4}, "shares_within_0.3_eV_of_the_conduction_band_bottom_percent": {"Nb 4d": 64, "N 2p": 22, "the rest": 14}, "shares_of_the_highest_filled_state_percent": {"N 2p": 95, "Nb 4d": 2, "the rest": 3}, "shares_of_the_lowest_empty_state_percent": {"Nb 4d": 65, "N 2p": 16, "the rest": 19}}, "structure": {"cell": {"a": 10.131, "b": 5.967, "c": 5.22}, "sites": [["Mg", "8b", 0.1691, 0.1619, 0], ["Nb", "4a", 0, 0.331, 0.5001], ["N", "4a", 0, 0.3486, 0.8813], ["N", "8b", 0.1558, 0.1753, 0.403]], "relaxed_in": "r²SCAN", "starting_structure": "a calculated one from the Materials Project"}, "ground_state": {"method": "r²SCAN", "program": "our DFT code", "energy_above_hull_meV_per_atom": 44, "magnetic_order": "none"}, "notes_on_the_results": {"notes": ["The remaining notes are on the crystal's structure and ground state.", "The crystal lies 44 meV per atom above another structure of this formula, one from the Materials Project in space group C2/c."]}, "run_times": {"this_property": ["Our DFT code, r²SCAN single point with density of states (12 atoms, 5×5×5 k-mesh, 11×11×11 k-mesh for the density of states): 25 s on 16 vCPUs (Intel Xeon)."]}}